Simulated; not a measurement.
{"formula": "MgZnO2", "space_group": "Pmc2_1", "property": "point defect", "of": {"defect": "Li on Zn's site"}, "method": {"name": "r²SCAN supercell at one k-point, searched from several starting structures in PBEsol, corrected for its size, and set against HSE06's band edges, with the energies of the states that are stable or nearly so from a larger supercell of 160 atoms", "program": "VASP 6.6.1, with our DFT code for the band edges and the permittivity, and pydefect 0.10.1 for the correction", "known_error": "Twenty-four acceptors' levels were 0.26 eV from measured ones on average, and mostly too deep, and localised holes were up to 0.8 eV too deep; formation energies were 0.5 eV off for Schottky and Frenkel pairs, nearly all in halides, and a like calculation of neutral oxygen vacancies was 0.8 eV off; those tests had no larger supercell, with which 21 acceptors' error fell from 0.22 to 0.16 eV."}, "notes": ["Charges from +1 to −1 were calculated, in a supercell of 64 atoms whose images lie 10.0 Å apart. There, at one mean-value k-point, away from Γ, VASP relaxed 14 defect structures with PBEsol, and then, with r²SCAN, the best at each charge that the defect held. A relaxation stops, often at its first step in the second functional, once it is predicted to gain under 4 meV more in the first or 8 meV in the second, and that gain is counted. One that runs out of steps may have up to 50 meV left. The size correction (after Kumagai and Oba) uses a static permittivity of 6.5 to 7.7 by axis.", "The remaining notes are on the crystal's structure and ground state.", "The gap in r²SCAN is typically 20 to 30% too narrow, by our tests."], "caution": "Some of these results are doubtful; see the notes after them.", "structure": {"cell": {"a": 3.265, "b": 5.614, "c": 5.153}, "sites": [["Mg", "2a", 0, 0.1706, 0], ["Zn", "2b", 0.5, 0.3329, 0.5002], ["O", "2a", 0, 0.1638, 0.6163], ["O", "2b", 0.5, 0.3324, 0.1146]], "relaxed_in": "r²SCAN", "starting_structure": "an ordered model of a disordered alloy, made by putting other elements into a structure from the Materials Project or the Crystallography Open Database and relaxing it with the learned potential PET-OMat"}, "values": {"host_band_gap_eV": 3.86, "stable_charges": [0, -1], "further_charges_may_be_stable": true, "transition_levels": [{"charges": "0/-1", "above_valence_band_eV": 1.21, "below_conduction_band_eV": 2.65, "kind": "hole localised at the defect"}], "formation_energy_with_fermi_level_at_valence_band_top_eV": {"+1": 1.96, "0": 1.61, "-1": 2.82}, "formation_energy_with_fermi_level_in_mid_gap_eV": 0.89, "growth_for_these_energies": {"favours_the_defect": "most", "chemical_potentials_from_elements_at_0_K_eV": {"Li": -2.47, "Zn": -2.17}, "in_equilibrium_with": ["the phases into which the crystal would decompose, in its place", "O₂ gas at 1000 K and 1 bar", "solid MgO from the Materials Project", "solid Li₁₀Zn₄O₉ from the Materials Project"]}, "unpaired_electrons": {"0": 1, "-1": 0}, "capture_of_a_carrier": {"charge_before": 0, "captures": "electron", "zero_phonon_line_eV": 2.65, "relaxation_energy_eV": 0.88, "mean_phonon_energy_meV": 55, "huang_rhys_factor": 16.0, "classical_barrier_to_nonradiative_capture_eV": 0.9, "emission_peak_if_radiative_eV": 1.77, "emission_width_at_300_K_eV": 0.58}}, "ground_state": {"method": "r²SCAN", "program": "our DFT code", "energy_above_hull_meV_per_atom": 51, "magnetic_order": "none"}, "notes_on_the_results": {"notes": ["Aligned by the mean electrostatic potential, HSE06's valence-band top lies 0.91 eV below r²SCAN's, and its conduction-band bottom 0.29 eV above r²SCAN's, whose gap is 2.66 eV with the supercell's settings. Unless it is said below, a deep level stays put while those edges move, so its depth changes by that edge's shift.", "With r²SCAN, VASP also relaxed the states that are stable or nearly so in a larger supercell, of 160 atoms whose images lie 13.1 Å apart, and corrected them likewise. That changed their energies by +0.04 eV at +1, −0.01 eV at 0 with the hole trapped and −0.01 eV at −1. The results include those changes, while the structures, the relaxation that follows a capture and any other state's energy are the first cell's. Counting from the valence-band top, the first cell alone gave (0/−1) at 1.20 eV.", "At the level (0/−1) the hole is localised on a single O (one with 1 Li, 2 Mg and 1 Zn neighbours). Its energy is taken from the orbital that it empties, in the distorted cell with that orbital filled, since r²SCAN would spread it out, and moves with the valence-band top from r²SCAN to HSE06. It isn't known whether the defect can turn positive, since no starting structure put a second hole into the first one's distortion.", "At a charge of −1, it has 4 O at 1.99 Å, where Zn had 4 O at 1.98 Å. At a charge of 0 the defect has the localised hole. 70% of its orbital is on one O, with 8% on one Zn and 7% on another O nearby. The first O's 2 bonds to Mg, of 1.94 Å, lengthen by 0.08 Å, its bond to Zn, of 1.93 Å, lengthens by 0.03 Å, and its bond to Li, of 1.99 Å, lengthens by 0.45 Å. The O moves 0.24 Å relative to those neighbours.", "At a charge of +1 it or the atoms near it can rearrange, but the best such structure that was found misses being stable by 0.35 eV where it comes nearest: it has 4 O at 1.85 to 1.92 Å, where Zn had 4 O at 1.98 Å, and lies 0.3 Å off the site, and 2 O atoms have moved 0.9 Å off their sites.", "These energies put the crystal 51 meV per atom above its competing phases of other formulas, so it is taken as level with them, which narrows the chemical potentials' range or fixes them.", "At a charge of 0 the defect can capture an electron from the conduction-band bottom, which frees 2.65 eV. The atoms then move, by 1.8 amu^½ Å in mass-weighted distance, and give 0.88 eV to phonons, so the emission peaks at 1.77 eV. Of that relaxation, 0.30 eV is the correction for the cell's size, mostly for the ions' polarisation beyond it. The motion and its forces are only those within the cell. By the forces that set off that motion, the phonons' mean energy is 55 meV, and so the Huang–Rhys factor is 16. That makes the band 0.52 eV wide at half its height in the cold, and 0.58 eV at 300 K. The two states' parabolas cross 0.90 eV up, which is the classical barrier to capture without light. Any error in HSE06's gap passes into these energies. Stiff modes rule the phonons' mean energy, so the Huang–Rhys factor is a lower bound. In our tests in GaN, this method's emission peaks were 0.15 to 0.9 eV too low.", "O₂ is taken as no richer than at 1000 K and 1 bar, and all else is at 0 K. With the Fermi level less than 1.04 eV below the conduction-band bottom its energy is below zero, so it would form until it had pushed the Fermi level back. No growth is in equilibrium with so unstable a crystal. Its own atoms' chemical potentials are on average 0.05 eV higher than those that are used, and one element's may be several times that, which would shift the formation energies, but not the levels.", "Only the nearest neighbours are listed, so longer bonds may be left out. HSE06 often makes so wide a gap too narrow, by a few tenths of an eV or, in the widest, by over 2 eV, so levels may lie further from one edge or both than is given, and one just inside the true gap may be missed. The edges' error also passes into the formation energies of charged states, and of those with a shallow or localised carrier.", "Another form of this crystal is 1 meV per atom lower, so this one may be unstable to a distortion that this supercell can't hold."]}, "run_times": {"this_property": ["Our DFT code, r²SCAN single point (8 atoms, 90 k-points): 12 s on 4 vCPUs (Intel Xeon).", "Our DFT code, HSE06 single point with band energies (8 atoms, 108 k-points, bands at 4 k-points): 38 s on 16 vCPUs (AMD EPYC).", "Our DFT code, r²SCAN single point with band energies (8 atoms, 250 k-points, bands at 4 k-points): 14 s on 4 vCPUs (Intel Xeon).", "Our DFT code, r²SCAN DFPT Γ-point phonons, permittivity and Born charges with their ground state (8 atoms, 160 k-points, further k-points of its own for the field's response): 16 s on 16 vCPUs (AMD EPYC).", "pydefect, finite-size charge corrections, 18 runs: 2 to 3 s each on 4 vCPUs (AMD EPYC), summing to 46 s.", "Its runs, timed or not, include those on the perfect crystal, and any on an element, but not those behind its hull of competing phases."]}}